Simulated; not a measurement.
{"formula": "ZrMnP", "space_group": "P2_1/m", "property": "relaxed structure and formation energy", "method": {"name": "r²SCAN", "program": "dft", "known_error": "On magnetic metals in our tests, it missed measured formation enthalpies by 0.08 eV per atom and volumes by 2% on average. Its competing phases and elements may have used any of our builds. Put on one zero, their energies agreed within 0.13 meV per atom in nine of ten, but about one magnetic run in fifty ended in another state."}, "notes": ["A learned potential took the relaxation's first steps, and DFT finished it. No distortion of lower symmetry was looked for, except any that an order of spins or orbitals brings, so the crystal may be unstable against one.", "The hull is built from a list of measured and predicted phases of these elements, in the same method. Most of those were relaxed by a learned potential and then loosely by DFT, which in a few left the potential's cell as it was.", "In our tests the cohesive energies of 22 transition metals missed by 0.4 eV per atom on average, and a compound carries its elements' errors in proportion.", "The states at the Fermi level are averaged over about 0.1 eV.", "A label such as Zr1 counts that element's sites, in the structure's order.", "r²SCAN can give a metal moments that are too large, or that the real one lacks, and can choose the wrong order."], "values": {"formation_energy_eV_per_atom": -1.084, "energy_above_hull_meV_per_atom": 13, "cohesive_energy_eV_per_atom": 5.19, "band_gap_eV": 0.0, "states_at_fermi_level_per_eV_per_atom": 0.46, "unenhanced_sommerfeld_coefficient_mJ_per_K2_per_mol_of_atoms": 1.08, "density_g_per_cm3": 6.53, "volume_Å3_per_atom": 15.01, "magnetic_order": "ferrimagnetic", "kind_of_order_is_decided_in_this_method": true, "net_moment_μB_per_formula_unit": 0.76, "dimensions_of_bonding": 3, "is_polar": false, "nearest_neighbours_Å": {"Mn–P": 2.39, "Zr–P": 2.68}, "neighbours": {"Zr1": "5 P (3 at 2.68 and 2 at 2.70 Å), 7 Mn at 2.91 to 2.99 Å and 3 Zr (1 at 3.39, 1 at 3.45 and 1 at 3.46 Å)", "Zr2": "5 P (2 at 2.69, 2 at 2.70 and 1 at 2.77 Å), 5 Mn (2 at 2.96, 2 at 2.97 and 1 at 3.15 Å) and 7 Zr at 3.27 to 3.64 Å", "Zr3": "5 P (2 at 2.69, 2 at 2.70 and 1 at 2.71 Å), 6 Mn at 2.90 to 3.24 Å and 4 Zr (2 at 3.29, 1 at 3.39 and 1 at 3.46 Å)", "Mn1": "4 P (3 at 2.40 and 1 at 2.53 Å), 3 Mn (2 at 2.65 and 1 at 2.72 Å) and 5 Zr (2 at 2.90, 2 at 2.91 and 1 at 3.01 Å) [MnP₄ tetrahedron, angles 98 to 117°]", "Mn2": "4 P (2 at 2.39, 1 at 2.48 and 1 at 2.51 Å), 2 Mn at 2.71 Å and 6 Zr at 2.92 to 3.15 Å [MnP₄ tetrahedron, angles 98 to 118°]", "Mn3": "4 P (2 at 2.43, 1 at 2.54 and 1 at 2.56 Å), 1 Mn at 2.72 Å and 7 Zr at 2.95 to 3.24 Å [MnP₄ tetrahedron, angles 96 to 117°]", "P1": "5 Mn (3 at 2.40 and 2 at 2.43 Å) and 4 Zr (1 at 2.68, 2 at 2.70 and 1 at 2.71 Å)", "P2": "3 Mn (1 at 2.51, 1 at 2.53 and 1 at 2.54 Å) and 6 Zr (2 at 2.68, 2 at 2.69 and 2 at 2.70 Å)", "P3": "4 Mn (2 at 2.39, 1 at 2.48 and 1 at 2.56 Å) and 5 Zr (2 at 2.69, 2 at 2.70 and 1 at 2.77 Å)"}, "lowest_mixture_of_other_formulas": [{"formula": "ZrP", "space_group": "P6_3/mmc", "share_of_atoms": 0.667, "formation_energy_eV_per_atom": -1.557, "structure_is_from": "the Materials Project"}, {"formula": "Mn", "share_of_atoms": 0.333}], "energy_above_that_mixture_meV_per_atom": -45}, "measured": ["Measured on ZrMnP (orthorhombic TiNiSi-type, Pnma): saturation moment per atom 0.6 μB (2 K, magnetometry).", "Measured on ZrMnP (orthorhombic TiNiSi-type, Pnma): saturation moment per atom 0.6333 μB (single crystal, 50 K, magnetometry)."], "structure": {"cell": {"a": 6.545, "b": 3.637, "c": 11.346, "beta": 89.88}, "sites": [["Zr", "2e", 0.033, 0.25, 0.2842], ["Zr", "2e", 0.5326, 0.25, 0.3816], ["Zr", "2e", 0.6497, 0.25, 0.0842], ["Mn", "2e", 0.0043, 0.25, 0.9152], ["Mn", "2e", 0.1367, 0.25, 0.5403], ["Mn", "2e", 0.6411, 0.25, 0.7988], ["P", "2e", 0.2355, 0.25, 0.0791], ["P", "2e", 0.263, 0.25, 0.7491], ["P", "2e", 0.7653, 0.25, 0.585]], "relaxed_in": "r²SCAN", "before_relaxation": {"source": "a calculated one from the Alexandria database", "space_group": "P2_1/m", "cell": {"a": 6.496, "b": 3.641, "c": 11.219, "beta": 90.08}, "sites": [["Zr", "2e", 0.0287, 0.25, 0.2866], ["Zr", "2e", 0.5291, 0.25, 0.3803], ["Zr", "2e", 0.649, 0.25, 0.0833], ["Mn", "2e", 0.0038, 0.25, 0.9154], ["Mn", "2e", 0.1371, 0.25, 0.5396], ["Mn", "2e", 0.6428, 0.25, 0.7973], ["P", "2e", 0.2328, 0.25, 0.0807], ["P", "2e", 0.2668, 0.25, 0.7498], ["P", "2e", 0.7688, 0.25, 0.5826]]}}, "notes_on_the_results": {"notes": ["Through its 5 P, Zr1 shares edges with 5 Zr and 7 Mn, and corners with 11 Zr (Zr–P–Zr 118 to 137°) and 5 Mn. Through its 5 P, Zr2 shares edges with 7 Zr and 5 Mn, and corners with 8 Zr (Zr–P–Zr 137°) and 8 Mn. Through its 5 P, Zr3 shares edges with 6 Zr and 6 Mn, and corners with 7 Zr (Zr–P–Zr 118 to 137°) and 9 Mn. Through its 4 P, Mn1 shares edges with 5 Zr and 3 Mn, and corners with 8 Zr and 8 Mn (Mn–P–Mn 98 to 140°). Through its 4 P, Mn2 shares edges with 6 Zr and 2 Mn, and corners with 9 Zr and 7 Mn (Mn–P–Mn 99 to 130°). Through its 4 P, Mn3 shares edges with 7 Zr and 1 Mn, and corners with 5 Zr and 11 Mn (Mn–P–Mn 97 to 140°).", "The formation energy is relative to ω-Zr (lower in r²SCAN than its usual form), antiferromagnetic δ-Mn (lower in r²SCAN than its usual form) and black P (measured enthalpies usually start from red P or else from white P, which lies higher).", "The crystal lies 13 meV per atom above another structure of this formula, one from the Materials Project in space group Pnma. That structure has a formation energy of −1.096 eV per atom and 14.8 Å³ per atom, and is listed with 12 atoms in its primitive cell. On its own mesh of k-points, that structure's gap is zero in r²SCAN (a full calculation may find another magnetic order, and a gap that differs by about 1 eV). The Materials Project or the COD lists a sample in that space group."]}, "run_times": {"relaxation_and_ground_state": ["The learned potential PET-OMat, first guess at the structure, which DFT may not use (18 atoms): 8 s on 4 vCPUs (Intel Xeon).", "r²SCAN single point (18 atoms, 36 k-points, spin-polarised): 29 s on 4 vCPUs (Intel Xeon).", "r²SCAN single point, 57 runs: from 7 s (18 atoms, 162 k-points, light settings) to 1.7 min (36 atoms, 90 k-points, spin-polarised, light settings) on 16 vCPUs, summing to 22 min.", "r²SCAN relaxation, 3 runs (spin-polarised, 5 steps): from 25 s (18 atoms, 150 k-points) to 50 s (36 atoms, 80 k-points) on 16 vCPUs, summing to 1.8 min.", "r²SCAN single point (18 atoms, 150 k-points, spin-polarised, light settings): 30 s on 16 vCPUs (AMD EPYC).", "r²SCAN single point with band energies (18 atoms, 336 k-points, bands at 236 k-points, spin-polarised): 47 s on 16 vCPUs (AMD EPYC).", "Together these used 6.8 vCPU-hours."]}}